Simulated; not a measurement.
{"formula": "Mg3Al2Si3O12", "space_group": "Ia-3d", "property": "point defect", "of": {"defect": "O vacancy"}, "method": {"name": "r²SCAN supercell at one k-point, searched from several starting structures in PBEsol, corrected for its size, and set against HSE06's band edges", "program": "VASP 6.6.1, with our DFT code for the band edges and the permittivity, and pydefect 0.10.1 for the correction", "known_error": "Seven anion vacancies' levels were 0.6 eV from measured ones on average; formation energies were 0.5 eV off for Schottky and Frenkel pairs, nearly all in halides, and a like calculation of neutral oxygen vacancies was 0.8 eV off."}, "notes": ["Charges from +2 to 0 were calculated, in a supercell of 80 atoms whose images lie 9.9 Å apart. There, at one mean-value k-point, away from Γ, VASP relaxed seven defect structures with PBEsol, and then, with r²SCAN, the best at each charge that the defect held. A relaxation stops, often at its first step in the second functional, once it is predicted to gain under 4 meV more in the first or 8 meV in the second, and that gain is counted. One that runs out of steps may have up to 50 meV left. The size correction (after Kumagai and Oba) uses a static permittivity of 13.1.", "The remaining notes are on the crystal's structure and ground state.", "The gap in r²SCAN is typically 20 to 30% too narrow, by our tests."], "caution": "Some of these results are doubtful; see the notes after them.", "structure": {"cell": {"a": 11.449}, "sites": [["Mg", "24c", 0.125, 0, 0.25], ["Al", "16a", 0, 0, 0], ["Si", "24d", 0.375, 0, 0.25], ["O", "96h", 0.033, 0.5506, 0.3467]], "relaxed_in": "r²SCAN", "starting_structure": "a measured one from the Crystallography Open Database"}, "values": {"host_band_gap_eV": 7.05, "stable_charges": [2, 0], "further_charges_may_be_stable": true, "transition_levels": [{"charges": "+2/0", "above_valence_band_eV": 3.88, "below_conduction_band_eV": 3.17}], "formation_energy_with_fermi_level_at_valence_band_top_eV": {"+2": -5.99, "+1": -1.87, "0": 1.78}, "formation_energy_with_fermi_level_in_mid_gap_eV": 1.07, "growth_for_these_energies": {"favours_the_defect": "most", "chemical_potentials_from_elements_at_0_K_eV": {"O": -4.55}, "in_equilibrium_with": ["the phases into which the crystal would decompose, in its place", "elemental Si", "solid MgAl₂O₄ from the Materials Project", "solid Al₂SiO₅ from the Materials Project", "solid MgSiO₃ from the Materials Project"]}, "opposite_growth": {"chemical_potentials_from_elements_at_0_K_eV": {"O": -1.1}, "in_equilibrium_with": ["the phases into which the crystal would decompose, in its place", "O₂ gas at 1000 K and 1 bar"], "adds_to_formation_energy_eV": 3.45}, "capture_of_a_carrier": {"charge_before": 0, "captures": "hole", "zero_phonon_line_eV": 3.65, "relaxation_energy_eV": 1.84, "mean_phonon_energy_meV": 70, "huang_rhys_factor": 26.2, "classical_barrier_to_nonradiative_capture_eV": 0.44, "emission_peak_if_radiative_eV": 1.81, "emission_width_at_300_K_eV": 0.91}}, "ground_state": {"method": "r²SCAN", "program": "our DFT code", "energy_above_hull_meV_per_atom": 17, "magnetic_order": "none"}, "notes_on_the_results": {"notes": ["Aligned by the mean electrostatic potential, HSE06's valence-band top lies 0.89 eV below r²SCAN's, and its conduction-band bottom 0.14 eV above r²SCAN's, whose gap is 6.03 eV with the supercell's settings. Unless it is said below, a deep level stays put while those edges move, so its depth changes by that edge's shift.", "The level (+2/0) takes more than one electron at once (negative U), and there the charge +1 lies 0.23 eV higher.", "At a charge of +2, its nearest Si (at first 1.63 Å away) moves about 0.75 Å outwards, and its nearest Al (at first 1.89 Å away) moves about 0.2 Å outwards. At a charge of 0, its nearest Si (at first 1.63 Å away) moves about 0.2 Å inwards, and its nearest Al (at first 1.89 Å away) moves about 0.05 Å inwards.", "These energies put the crystal 17 meV per atom above its competing phases of other formulas, which is within the functional's error, so it is taken as level with them, which narrows the chemical potentials' range or fixes them.", "At a charge of 0 the defect can capture a hole from the valence-band top, which frees 3.65 eV. The atoms then move, by 2.5 amu^½ Å in mass-weighted distance, and give 1.84 eV to phonons, so the emission peaks at 1.81 eV. Of that relaxation, 0.59 eV is the correction for the cell's size, mostly for the ions' polarisation beyond it. The motion and its forces are only those within the cell. By the forces that set off that motion, the phonons' mean energy is 70 meV, and so the Huang–Rhys factor is 26. That makes the band 0.85 eV wide at half its height in the cold, and 0.91 eV at 300 K. The two states' parabolas cross 0.44 eV up, which is the classical barrier to capture without light. Any error in HSE06's gap passes into these energies. This capture is at the level (+1/0), 3.65 eV above the valence-band top and 3.40 eV below the conduction-band bottom. That isn't among the levels above, since the state at a charge of +1 misses being stable by 0.23 eV where it comes nearest. In that state, with one unpaired electron and 42% of the atoms' spin on one Si, its nearest Si (at first 1.63 Å away) moves about 0.05 Å outwards, and its nearest Al (at first 1.89 Å away) moves about 0.15 Å outwards. Stiff modes rule the phonons' mean energy, so the Huang–Rhys factor is a lower bound. The hole is taken from its band's edge, though by this method it first traps itself in this crystal, by 1.09 eV, which would lower the zero-phonon line by as much. In our tests in GaN, this method's emission peaks were 0.15 to 0.9 eV too low.", "No run was made at a negative charge, since the search stops where PBEsol shows no level of the defect's own for more electrons, so such a state isn't ruled out.", "O₂ is taken as no richer than at 1000 K and 1 bar, and all else is at 0 K. With the Fermi level less than 2.99 eV above the valence-band top its energy is below zero, so it would form until it had pushed the Fermi level back.", "HSE06 often makes so wide a gap too narrow, by a few tenths of an eV or, in the widest, by over 2 eV, so levels may lie further from one edge or both than is given, and one just inside the true gap may be missed. The edges' error also passes into the formation energies of charged states, and of those with a shallow or localised carrier."]}, "run_times": {"this_property": ["Our DFT code, r²SCAN single point (80 atoms, 3×3×3 k-mesh): 8 s on 16 vCPUs (AMD EPYC).", "Our DFT code, HSE06 single point (80 atoms, 2×2×2 k-mesh): 2.9 min on 16 vCPUs (AMD EPYC).", "Our DFT code, r²SCAN single point with band energies (80 atoms, 3×3×3 k-mesh, bands at 4 k-points): 12 s on 16 vCPUs (AMD EPYC).", "Our DFT code, r²SCAN DFPT Γ-point phonons, permittivity and Born charges with their ground state (80 atoms, 3×3×3 k-mesh, further k-points of its own for the field's response): 2.5 min on 16 vCPUs (AMD EPYC).", "pydefect, finite-size charge corrections, 8 runs: 2 to 3 s each on 4 vCPUs (AMD EPYC), summing to 22 s.", "Its runs, timed or not, include those on the perfect crystal, and any on an element, but not those behind its hull of competing phases."]}}